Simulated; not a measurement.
{"formula": "La3Y4S8", "space_group": "C2/m", "property": "surface energy and work function", "of": {"face": "(0 0 1)", "terminations": ["S, with La3YS2 at 0.09 Å beneath it as cut", "Y3S4, with S at 2.76 Å beneath it as cut"]}, "method": {"name": "r²SCAN on a slab", "program": "dft", "known_error": "In our r²SCAN tests, work functions were 0.2 eV too low on average and up to 0.7 (37 faces of 16 crystals), and five elements' mean surface energies within 21% of measurement; compounds' are untested."}, "notes": ["The surface stress is rough: in our test on one face of a metal, it went from 0.8 to 1.9 N/m with the mesh and the thickness.", "The cut breaks 6.2 Y–S (2.76 to 2.85 Å) and 4.6 La–S (2.85 to 2.92 Å) bonds per nm², for the two new faces together.", "The slab's two sides differ, so its energy and stress are their means, and any pair of numbers is in the order of the terminations.", "The slab is bare and stoichiometric. A learned potential (PET-OMat) chose its cut and starting positions, from which r²SCAN relaxed it, with its middle held. A reconstruction may have been missed, and no other thickness was tried."], "structure": {"cell": {"a": 11.382, "b": 11.391, "c": 7.998, "beta": 134.56}, "sites": [["La", "2a", 0, 0, 0], ["La", "4e", 0.25, 0.25, 0], ["Y", "2b", 0, 0.5, 0], ["Y", "2d", 0, 0.5, 0.5], ["Y", "4f", 0.25, 0.25, 0.5], ["S", "4g", 0, 0.2568, 0], ["S", "4h", 0, 0.2569, 0.5], ["S", "4i", 0.2618, 0, 0.5125], ["S", "4i", 0.2652, 0, 0.0164]], "relaxed_in": "r²SCAN", "starting_structure": "a calculated one from the Alexandria database", "slab": {"atoms": 30, "thickness_A": 11.4, "surface_cell": {"a": 8.05, "b": 8.05, "gamma": 90.0}}}, "values": {"mean_surface_energy_J_per_m2": 0.64, "work_function_eV": [1.9, 2.73], "mean_tensile_surface_stress_averaged_over_directions_N_per_m": 1.1, "outer_atoms_move_out_from_slab_middle_A": [{"S": 0.39}, {"S": {"least": 0.01, "greatest": 0.11}, "Y": -0.16}]}, "ground_state": {"method": "r²SCAN", "program": "dft", "energy_above_hull_meV_per_atom": 41, "magnetic_order": "none"}, "run_times": {"this_property": ["The learned potential PET-OMat, first guess at the structure, which DFT may not use (15 atoms): 7 s on 4 vCPUs (Intel Xeon).", "The learned potential PET-OMat, screening and relaxations of candidate slabs, 3 runs (at most 112 atoms): from 31 s (1 face) to 3.6 min (12 faces) on 16 vCPUs, summing to 5.4 min.", "r²SCAN relaxation in a fixed cell, 4 runs (cell with vacuum): from 71 s (30 atoms, 25 k-points, 5 steps) to 5.3 min (60 atoms, 15 k-points, 4 steps) on 16 vCPUs (Intel Xeon), summing to 10 min.", "r²SCAN single point, 8 runs: from 30 s (15 atoms, 490 k-points) to 4.1 min (60 atoms, 28 k-points, cell with vacuum) on 16 vCPUs, summing to 14 min.", "Together these used 8.0 vCPU-hours.", "These runs were for 4 cuts of its faces together."]}}